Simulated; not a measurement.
{"film": "amorphous Ga–Zn oxide (Ga:Zn = 2:1)", "defect": "one added H", "method": "Plane-wave PAW DFT in VASP 6.6.1, with the potentials In_d, Ga_d_GW, Zn, O and H, at 450 eV, in a periodic amorphous cell of about 72 metal atoms, made self-consistent at the one k-point (¼, ¼, ¼). Each run begins with a rough one in PBEsol, which in a charged cell gives a BRMIX warning, as it starts from neutral atoms. Every run is a single point at a structure that r²SCAN relaxed in our DFT code, in a cell that a learned potential had quenched. A defect's structure is a minimum from a search about one site. It needn't be the lowest there, nor its charge the stable one. The cell has one defect for about 100 O, and a uniform background cancels any charge. Its O are matched to the perfect film's by the least movement, which also names any vacant site, and a distance from the defect is from the nearest of that site and its H. The O K edge is the absorption of X-rays by one O's 1s electron, in the dipole approximation, as the mean of three polarisations. The cell is made self-consistent, without spin, with a whole 1s electron or half of one taken from that O and from the cell, in the meta-GGA r²SCAN or LAK. With that density held, the empty levels are found at four special k-points. A line's energy is its level, plus the cost in total energy of the whole hole in the same functional, plus one constant for each method, which puts crystalline ZnO's highest peak at 537.6 eV, the median of seven published spectra, which span 1.1 eV. Lines are Gaussians, 1 eV wide at half height, and there are no vibrations or excitations of a second electron. Everything is for 528 to 548 eV. The edge is where the cross-section first reaches 0.25 Mb, the mean energy is weighted by it, and a peak is a maximum that stands out by 3% of the highest. An initial-state shift is the depth of r²SCAN's 1s level with no hole, less the mean in the perfect cell. For that, the levels of the half of the atoms that lie furthest from the defect are aligned with the perfect cell's. The O is the hydroxyl's, or at a vacancy the one within 4 Å whose level the vacancy changes most, up or down. It's compared with the O at the same site of the perfect film. A film's spectrum would be the mean over all its O. The initial-state shifts aren't corrected for the charged defect's periodic images or background. In, Ga and Zn count as bonded to O within 2.65, 2.35 and 2.5 Å, and to H within 2.45, 2.2 and 2.25, and H to O within 1.3.", "film's_making": "The film is modelled by 8 cubic, periodic and stoichiometric cells of 168 atoms, with no surface and no hydrogen of their own. A learned potential cooled each from a melt, at 10 K/ps from 1,900 to 700 K, at no pressure. r²SCAN relaxed the cells to zero pressure, though a cube keeps a shear stress of about 1 GPa, and aged them: it put a vacancy (neutral, and +2) or a proton at each O, or a hydride beside each metal atom, relaxed, undid that and relaxed again, and kept any form that was over 0.04 eV lower with no O–O or metal–metal bond. A wider search can still find lower ones. A sputtered or ALD film isn't made so, and its structure may differ.", "known_errors": "At three sites in r²SCAN with a whole hole, a 3×3×3 mesh in place of the four k-points changed the cross-section by 1% on average, and moved the edge and peaks by at most 0.1 eV, though a faint peak can come or go. No larger cell was tried, and no second code has repeated a spectrum.", "lab_check": "Six measured peaks of crystalline β-Ga₂O₃, In₂O₃ and Mg(OH)₂ were compared with our nearest ones. On the scale that we had fixed beforehand, from the highest peaks of ZnO and MgO, r²SCAN's with a whole hole were 1.0 eV off on average, or 30% of the peaks' spacing, which misses our bar of 15%. That matched different peaks of MgO, so after seeing the spectra we set the scale here on ZnO alone. On it the miss is 0.5 eV (15%) with a whole hole in either functional, which is no fresh test. Half a hole does as well on the oxides, but gives no separate first peak in the hydroxide. The heights weren't checked, and we found no measured spectrum of a film like these or of a defect.", "series": "O K edges: added H atoms in amorphous Ga–Zn oxide (Ga:Zn = 2:1)", "cell": {"name": "cell 3, site 103", "atoms_with_no_defect": "Ga48 Zn24 O96", "side_Å": 12.69, "film's_density_g/cm³": 5.08}, "charge": "+1", "hydrogen_is": "a hydroxyl", "atoms_within_4_Å_of_the_defect_or_described_below,_by_their_numbers_in_this_cell,_xyz_in_Å": "H 168: 0.00 0.00 0.00; O 88: 0.15 -0.98 0.08; O 99: -0.79 1.47 0.22; Ga 11: -1.53 -1.69 -0.12; Ga 43: 0.45 1.77 1.55; Ga 30: 1.79 -1.74 0.72; O 165: 2.12 0.87 1.43; O 117: -0.27 0.47 2.85; O 161: 2.72 -0.86 -0.77; O 141: -2.23 -1.20 -1.78; O 96: -2.57 -1.51 1.34; Ga 33: 3.25 0.74 -0.02; Ga 26: -1.65 2.86 -0.55; O 77: 1.37 -2.10 2.49; O 91: 0.88 2.27 -2.60; O 133: 1.15 3.36 0.42; O 85: -1.03 -3.44 -0.59; O 163: 0.97 -2.24 -2.70; Ga 46: 0.41 -1.04 3.58; Zn 61: -3.51 0.28 -1.39; Ga 47: 1.79 3.24 -1.28; Ga 25: 2.63 -1.49 -2.53; O 155: -2.96 2.11 -1.61", "O": "atom 88", "is": "a hydroxyl's O", "neighbours_(and_how_many_O_each_metal_has)": "Ga at 1.84 Å (4 O), Ga at 1.92 Å (5 O); H at 0.993 Å", "from_the_defect_Å": 0.99, "in_the_perfect_film": "Ga at 1.82 Å (4 O), Ga at 1.87 Å (5 O), Ga at 1.92 Å (4 O)", "moved_from_there_Å": 0.3, "initial-state_shift_in_r²SCAN_eV": 0.52, "of_which_the_change_from_the_perfect_film_eV": 0.57, "absorption_in_the_perfect_film": {"cross-section_in_Mb_at_every_0.5_eV_from_528_eV": {"r²SCAN, whole hole": "0.00 0.00 0.00 0.00 0.00 0.00 0.00 0.01 0.03 0.09 0.24 0.47 0.77 1.03 0.99 0.82 0.74 0.77 0.84 1.03 1.25 1.17 0.92 0.77 0.71 0.67 0.61 0.53 0.46 0.41 0.40 0.41 0.40 0.38 0.38 0.36 0.33 0.30 0.29 0.32 0.35", "r²SCAN, half a hole": "0.00 0.00 0.00 0.00 0.00 0.00 0.00 0.02 0.05 0.11 0.21 0.33 0.56 0.80 0.85 0.80 0.79 0.77 0.78 0.90 1.06 1.29 1.45 1.34 1.07 0.92 0.82 0.69 0.60 0.55 0.51 0.52 0.50 0.51 0.49 0.47 0.41 0.37 0.38 0.40 0.39", "LAK, whole hole": "0.00 0.00 0.00 0.00 0.00 0.00 0.00 0.01 0.04 0.11 0.26 0.49 0.78 1.01 0.96 0.80 0.73 0.75 0.78 0.97 1.21 1.14 0.89 0.73 0.66 0.62 0.59 0.52 0.46 0.41 0.40 0.40 0.38 0.37 0.37 0.34 0.32 0.29 0.28 0.31 0.34"}, "peaks_in_eV_(and_Mb)": {"r²SCAN, whole hole": "534.7 (1.05), 538.1 (1.27)", "r²SCAN, half a hole": "534.8 (0.86), 539.0 (1.46)", "LAK, whole hole": "534.6 (1.02), 538.1 (1.23)"}, "edge_eV": {"r²SCAN, whole hole": 533.03, "r²SCAN, half a hole": 533.2, "LAK, whole hole": 532.98}, "mean_energy_eV": {"r²SCAN, whole hole": 539.08, "r²SCAN, half a hole": 539.66, "LAK, whole hole": 539.04}}, "absorption_with_the_defect": {"cross-section_in_Mb_at_every_0.5_eV_from_528_eV": {"r²SCAN, whole hole": "0.00 0.00 0.00 0.00 0.00 0.00 0.00 0.00 0.00 0.00 0.02 0.07 0.19 0.37 0.55 0.75 0.90 0.94 0.90 0.86 0.80 0.87 1.07 1.22 1.39 1.45 1.24 0.98 0.79 0.67 0.57 0.48 0.45 0.40 0.33 0.30 0.32 0.32 0.29 0.27 0.25", "r²SCAN, half a hole": "0.00 0.00 0.00 0.00 0.00 0.00 0.00 0.00 0.00 0.01 0.04 0.09 0.16 0.25 0.39 0.53 0.65 0.69 0.68 0.65 0.66 0.75 0.88 0.91 1.11 1.44 1.56 1.52 1.41 1.19 0.95 0.85 0.81 0.67 0.52 0.46 0.45 0.42 0.38 0.34 0.31", "LAK, whole hole": "0.00 0.00 0.00 0.00 0.00 0.00 0.00 0.00 0.00 0.00 0.02 0.07 0.18 0.35 0.54 0.75 0.93 0.98 0.92 0.84 0.75 0.80 1.01 1.22 1.37 1.43 1.20 0.92 0.77 0.68 0.58 0.48 0.44 0.40 0.33 0.31 0.32 0.31 0.28 0.26 0.24"}, "peaks_in_eV_(and_Mb)": {"r²SCAN, whole hole": "536.4 (0.94), 540.3 (1.47)", "r²SCAN, half a hole": "541.0 (1.56)", "LAK, whole hole": "536.4 (0.98), 540.3 (1.44)"}, "edge_eV": {"r²SCAN, whole hole": 534.18, "r²SCAN, half a hole": 534.48, "LAK, whole hole": 534.23}, "mean_energy_eV": {"r²SCAN, whole hole": 539.99, "r²SCAN, half a hole": 540.9, "LAK, whole hole": 539.99}}, "change_from_the_perfect_film_eV": {"edge": {"r²SCAN, whole hole": 1.14, "r²SCAN, half a hole": 1.28, "LAK, whole hole": 1.25}, "mean energy": {"r²SCAN, whole hole": 0.91, "r²SCAN, half a hole": 1.24, "LAK, whole hole": 0.95}}, "run_times": ["r²SCAN ground state, with core levels and field gradients, in VASP, 2 runs (168 to 169 atoms): 463 to 660 s each on 16 vCPUs (Intel Xeon).", "r²SCAN single point with a core hole, and its absorption at that density, in VASP, 2 runs (168 to 169 atoms): 1,223 to 2,147 s each on 16 vCPUs (AMD EPYC, Intel Xeon).", "r²SCAN single point with half a core hole, and its absorption at that density, in VASP, 2 runs (168 to 169 atoms): 1,808 to 1,998 s each on 16 vCPUs (AMD EPYC).", "LAK single point with a core hole, and its absorption at that density, in VASP, 2 runs (168 to 169 atoms): 1,983 to 3,186 s each on 16 vCPUs (AMD EPYC, Intel Xeon).", "LAK ground state, with core levels and field gradients, in VASP, 2 runs (168 to 169 atoms): 438 to 624 s each on 16 vCPUs (AMD EPYC, Intel Xeon)."]}